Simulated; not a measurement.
{"series": "RhH(CO)2* → Rh(CO)2* + H*, on the clean faces of conductors", "what_changes": "the face", "about": "These values are gathered from the members' own records, and the series may have further members that aren't given here. A pair of members is compared in the methods that have both. The methods disagree on it if two put it in opposite orders, each by more than any stated margin, and it's otherwise too close to tell if one is within that margin. Signs are counted likewise. A percentage is null where the mean size is within the margin. Agreement between methods doesn't show that they're right.", "quantities": [{"quantity": "the reaction's energy, in eV", "methods_and_checks": ["Plane-wave PAW DFT. rev-vdW-DF2 made the structures and vibrations, from starts that learned potentials proposed, and r²SCAN+rVV10, optB88-vdW and RPBE are single points on those structures. optB88-vdW is close kin to rev-vdW-DF2, so their agreement shows little, and RPBE has no dispersion, so it binds large fragments too weakly. A star marks what is adsorbed. Each fragment is alone in its cell on a clean face, where a film that grows is crowded and rough. Energies are electronic, with no zero-point energy unless they say so. Against 9 binding energies of H, O and small molecules on Ru, Rh and Ir, derived from measurements, the mean absolute error was 0.33 eV (29% of the mean size) in rev-vdW-DF2, 0.49 (43%) in r²SCAN+rVV10, 0.33 (29%) in optB88-vdW and 0.29 (25%) in RPBE. In rev-vdW-DF2, all of them were too strong. RPBE's error is mostly that of NH₃ and two alkanes, which it binds too weakly or not at all. In rev-vdW-DF2, 7 differences between them of over 0.2 eV (0.61 on average) were 25% off, and 100% had the right sign. So rev-vdW-DF2 missed our pass mark (0.2 eV and 25%, with differences under 50% off and 85% right in sign). Trends between faces are barely tested. No measured case had a halogen, a precursor or a large ligand, or was on Mo or a compound. In all 26 whole reactions that were checked against tabulated enthalpies (of metal halides, carbonyls and RuO₄), all four methods put the way from the gaseous precursor to the film too far uphill, by a mean 1.6 to 1.9 eV a molecule (47% to 57% of the mean size). Their spread doesn't show this error, and how it's shared among the steps is unknown."], "members": [{"member": "Rh(111)", "note": "RhH(CO)2* has a ligand that touches its Rh only by another atom than the usual C, which is 2.62 Å away. Rh(CO)2* has a ligand that touches its Rh only by another atom than the usual C, which is 2.59 Å away.", "rev-vdW-DF2": -0.13, "r²SCAN+rVV10": -0.15, "optB88-vdW": -0.11, "RPBE": -0.12}, {"member": "RhAl(110)", "rev-vdW-DF2": -0.44, "r²SCAN+rVV10": -0.51, "optB88-vdW": -0.38, "RPBE": -0.29}], "agreement": {"margin": 0.05, "all methods but RPBE": {"on_each_member's_sign": {"agree": 2, "disagree": 0}, "on_each_pair's_order": {"agree": 1, "disagree": 0}}, "all methods": {"on_each_member's_sign": {"agree": 2, "disagree": 0}, "on_each_pair's_order": {"agree": 1, "disagree": 0}}, "r²SCAN+rVV10 against rev-vdW-DF2": {"on_each_member's_sign": {"agree": 2, "disagree": 0}, "on_each_pair's_order": {"agree": 1, "disagree": 0}, "mean_difference": -0.045, "mean_absolute_difference_as_percent_of_the_mean_size": 15.8, "mean_absolute_difference_in_changes_between_members_as_percent_of_their_mean_size": 16.1}, "optB88-vdW against rev-vdW-DF2": {"on_each_member's_sign": {"agree": 2, "disagree": 0}, "on_each_pair's_order": {"agree": 1, "disagree": 0}, "mean_difference": 0.04, "mean_absolute_difference_as_percent_of_the_mean_size": 14.0, "mean_absolute_difference_in_changes_between_members_as_percent_of_their_mean_size": 12.9}, "RPBE against rev-vdW-DF2": {"on_each_member's_sign": {"agree": 2, "disagree": 0}, "on_each_pair's_order": {"agree": 1, "disagree": 0}, "mean_difference": 0.08, "mean_absolute_difference_as_percent_of_the_mean_size": 28.1, "mean_absolute_difference_in_changes_between_members_as_percent_of_their_mean_size": 45.2}}}, {"quantity": "the barrier, as the rise from the reactants to the highest of them, the top and the products, in eV", "methods_and_checks": ["Plane-wave PAW DFT. rev-vdW-DF2 made the structures and vibrations, from starts that learned potentials proposed, and r²SCAN+rVV10, optB88-vdW and RPBE are single points on those structures. optB88-vdW is close kin to rev-vdW-DF2, so their agreement shows little, and RPBE has no dispersion, so it binds large fragments too weakly. A star marks what is adsorbed. Each fragment is alone in its cell on a clean face, where a film that grows is crowded and rough. Energies are electronic, with no zero-point energy unless they say so. Against 15 barriers of small molecules on Ru, Rh, Ir and NiAl, derived from measurements (three are those of functionals that match molecular beams, one of them RPBE), the mean absolute error was 0.41 eV (46% of the mean size) in rev-vdW-DF2, 0.50 (55%) in r²SCAN+rVV10, 0.35 (39%) in optB88-vdW and 0.16 (18%) in RPBE. On average rev-vdW-DF2 put the 7 from the gas 0.56 eV (77%) too low, the 5 splittings on the surface 0.29 eV (31%) too low and the 3 recombinations 0.28 eV (22%) too high. In rev-vdW-DF2, 29 differences between them of over 0.2 eV (0.87 on average) were 58% off, and 86% had the right sign. So rev-vdW-DF2 missed our pass mark (0.2 eV and 25%, with differences under 50% off and 85% right in sign). RPBE met it. Trends between faces are barely tested. No measured case had a halogen, a precursor or a large ligand, or was on Mo or a silicide. In all 26 whole reactions that were checked against tabulated enthalpies (of metal halides, carbonyls and RuO₄), all four methods put the way from the gaseous precursor to the film too far uphill, by a mean 1.6 to 1.9 eV a molecule (47% to 57% of the mean size). Their spread doesn't show this error, and how it's shared among the steps is unknown."], "members": [{"member": "Rh(111)", "note": "RhH(CO)2* has a ligand that touches its Rh only by another atom than the usual C, which is 2.62 Å away. Rh(CO)2* has a ligand that touches its Rh only by another atom than the usual C, which is 2.59 Å away.", "rev-vdW-DF2": 0.19, "r²SCAN+rVV10": 0.2, "optB88-vdW": 0.19, "RPBE": 0.2}, {"member": "RhAl(110)", "rev-vdW-DF2": 0.18, "r²SCAN+rVV10": 0.17, "optB88-vdW": 0.19, "RPBE": 0.18}], "agreement": {"margin": 0.05, "all methods but RPBE": {"on_each_member's_sign": {"agree": 2, "disagree": 0}, "on_each_pair's_order": {"agree": 0, "disagree": 0, "too_close_to_tell": 1}}, "all methods": {"on_each_member's_sign": {"agree": 2, "disagree": 0}, "on_each_pair's_order": {"agree": 0, "disagree": 0, "too_close_to_tell": 1}}, "r²SCAN+rVV10 against rev-vdW-DF2": {"on_each_member's_sign": {"agree": 2, "disagree": 0}, "on_each_pair's_order": {"agree": 0, "disagree": 0, "too_close_to_tell": 1}, "mean_difference": 0.0, "mean_absolute_difference_as_percent_of_the_mean_size": 5.4, "mean_absolute_difference_in_changes_between_members_as_percent_of_their_mean_size": null}, "optB88-vdW against rev-vdW-DF2": {"on_each_member's_sign": {"agree": 2, "disagree": 0}, "on_each_pair's_order": {"agree": 0, "disagree": 0, "too_close_to_tell": 1}, "mean_difference": 0.005, "mean_absolute_difference_as_percent_of_the_mean_size": 2.7, "mean_absolute_difference_in_changes_between_members_as_percent_of_their_mean_size": null}, "RPBE against rev-vdW-DF2": {"on_each_member's_sign": {"agree": 2, "disagree": 0}, "on_each_pair's_order": {"agree": 0, "disagree": 0, "too_close_to_tell": 1}, "mean_difference": 0.005, "mean_absolute_difference_as_percent_of_the_mean_size": 2.7, "mean_absolute_difference_in_changes_between_members_as_percent_of_their_mean_size": null}}}]}